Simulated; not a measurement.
{"formula": "La4P3F", "space_group": "Cmmm", "property": "electric field gradients and quadrupole couplings", "method": {"name": "r²SCAN+rVV10", "program": "dft", "known_error": "In our tests on 74 crystals, 83 quadrupole couplings of various elements lay typically 10% from the measured ones, and within 25% four times in five, though small ones can be far off."}, "notes": ["The gradients are for atoms at rest. Vzz is the tensor's principal value of largest size. A coupling is the size of eQVzz/h, for the isotope's tabulated quadrupole moment Q (Stone, IAEA, INDC(NDS)-0833, 2021). A site's number counts its element's sites in the structure's order."], "caution": "Some of these results are doubtful; see the notes after them.", "structure": {"cell": {"a": 8.309, "b": 11.709, "c": 4.192}, "sites": [["La", "4g", 0.2546, 0, 0], ["La", "4j", 0, 0.2477, 0.5], ["P", "2c", 0.5, 0, 0.5], ["P", "4e", 0.25, 0.25, 0], ["F", "2d", 0, 0, 0.5]], "relaxed_in": "r²SCAN+rVV10", "starting_structure": "a calculated one from the Alexandria database"}, "values": {"sites": {"La1": {"Vzz_1e21_V_per_m2": -19.0, "asymmetry": 0.27, "Vzz_axis": "along b (towards a neighbouring P)", "isotope": "139La", "quadrupole_coupling_size_MHz": 94.6, "highest_NQR_line_MHz": 20.1}, "La2": {"Vzz_1e21_V_per_m2": 16.6, "asymmetry": 0.03, "Vzz_axis": "along b (along its bonds to F and P)", "isotope": "139La", "quadrupole_coupling_size_MHz": 82.9, "highest_NQR_line_MHz": 17.8}, "P1": {"Vzz_1e21_V_per_m2": 0.66, "asymmetry": 0.19}, "P2": {"Vzz_1e21_V_per_m2": 0.86, "asymmetry": 0.71}, "F": {"Vzz_1e21_V_per_m2": 0.57, "asymmetry": 0.17}}}, "ground_state": {"method": "r²SCAN+rVV10", "program": "dft", "energy_above_hull_meV_per_atom": 44, "magnetic_order": "none"}, "notes_on_the_results": {"notes": ["At P1, P2 and F, a coarser mesh of k-points may change the gradient by up to a quarter, or by 0.04 × 10²¹ V/m² where it is small."]}, "run_times": {"this_property": ["r²SCAN+rVV10 single point with electric field gradients, 2 runs (8 atoms): 13 s (960 k-points) and 20 s (2,000 k-points) on 16 vCPUs (AMD EPYC)."]}}